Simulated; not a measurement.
{"property": "formation energy and charge levels of a defect in a 2D semiconductor or insulator", "host": "monolayer GeSe (puckered)", "formula": "GeSe", "defect": "Na on a site of Ge", "symbol": "Na_Ge", "series": ["Atoms on a site of Ge, in monolayer GeSe, with what is put in changing", "Monolayers with Na on the site of a cation, with the host changing"], "method": "Plane-wave PAW DFT in our DFT code, on a free-standing monolayer that repeats only in its plane, with no symmetry and no vibrations. r²SCAN+rVV10 made 64 rough relaxations in a cell of 48 sites at one k-point, from different sites, remade bonds, random moves and net spins, and from the lowest neutral shapes among 120 relaxations in a learned potential. The search had no starts from the learned potential PET-MAD. In 3,051 other cases its starts gave a neutral form over 0.1 eV (4% of a typical gap) below the other first starts' in 1.0%, and such a form of another defect in 2.4%. That test covered only neutral states. r²SCAN+rVV10 relaxed the lowest few at each charge in the main cell of 100 sites at Γ, and HSE06, which has no dispersion here, relaxed the lowest few of those, and each charge's shape at the next. r²SCAN+rVV10 also tried HSE06's lowest. rev-vdW-DF2 relaxed only r²SCAN+rVV10's lowest, or failing that HSE06's. Each of these three functionals has its own lattice, which is held. Forces were brought under 0.025 eV/Å. The charges from −2 to +2 were tried. The screened hybrid is a single point on HSE06's structure. It is r²SCAN with a share of exact exchange that follows the sheet's calculated screening, from 8% at short range to 100% at long range. Spin–orbit coupling is only in the values that name it, which are single points with any moment along the normal. Each listed charge's lowest state in the main cell was tested by our DFT code's search for lower electronic states. A charged cell is corrected to a lone defect by our own form of the dielectric-slab correction (after Komsa and others, Phys. Rev. X 4, 031044), with r²SCAN+rVV10's static polarisabilities and the far atoms' potentials.", "lab_check_and_known_error": "This kind missed its lab check for levels, sites and ionisation energies, and passed it for the type of doping. The levels were measured by tunnelling in Mo and W dichalcogenides on substrates, while these sheets are free, and are themselves uncertain by 0.1 to 0.35 eV. With spin–orbit shifts added, HSE06's one-electron levels missed 21 measured depths by 0.30 eV on average (14% of the gap, against a mark of 10%), mostly by being shallower, and ordered 87% of clearly different pairs rightly. Its charge transition levels missed 12 by 0.29 eV (15%), the screened hybrid's by 0.27 (14%), and both ordered only 55% rightly. HSE06 had the measured type of doping in 24 of 26 cases, and the site, shape or spin in 10 of 14, some of them measured on thicker crystals, and two hosts' ionisation energies missed by 3% on average. Before doubtful measurements were set aside those were 25 of 29, 10 of 15 and, for three hosts, 6%. No formation energy was checked against a measurement. In r²SCAN+rVV10, and mostly in Mo and W dichalcogenides, a cell about twice as large moved formation energies and levels by 0.02 eV on average (under 1% of the mean energy or gap), though a shallow carrier's can move by 0.2. In that functional VASP repeated 49 formation energies to 0.02 eV on average (0.7% of their mean size), and 99 levels to under 0.01 eV (0.3% of the gap). In 59 cases from across this kind, a search with three times the starts found an HSE06 state that was over 0.1 eV lower (4% of a typical gap) at 10 of 195 charges, by up to 0.85 eV, though at none in a Mo or W dichalcogenide.", "definitions": "A defect counts as named while its guests stay near their sites and no other atom leaves its own by most of a bond. Other defects of the same atoms, such as swaps, weren't searched in full. Charge transition levels are thermodynamic, between the lowest shapes and spins found at each charge, and include the weakly screened energy of charging a sheet in vacuum. Of the band gaps, only the screened hybrid's and G₀W₀'s have that energy too, so a level just beyond another method's edge (a negative depth) can be inside a free sheet's gap. The screened hybrid's depths can be a few tenths of an eV too large, as its gap is mostly wider than G₀W₀'s and lacks spin–orbit coupling. A substrate or a dielectric would narrow the gap, and make donors and acceptors shallower. A carrier spreads over the cell if its mean weight on the outer half of the atoms is over 60% of that on all. A charge that is only such a carrier isn't counted, and a method that doesn't hold a charge has no value for its levels. A defect that is positive at mid-gap acts as a donor, and one that is negative as an acceptor, while a neutral one may still be a deep trap. There two charges are given where a level lies within 0.1 eV, and a neutral defect's spread carrier counts as given up. The screening length is 2π times the in-plane polarisability. One-electron levels are Kohn–Sham eigenvalues above that method's valence band, aligned by the far atoms with no charge correction. They're among the ten bands on either side of the last filled one, less those that spread over the cell. Without spin or spin–orbit coupling each holds two electrons. HSE06's solid reservoirs have r²SCAN+rVV10's cells, which are scaled to its own minimum unless they hold layers, chains or molecules. In a limit that is rich in one of the host's elements, the monolayer sets the other's, and no further compound is considered. A method in which the monolayer is unstable against its elements has no such limits. Heights count from the bent sheet, and nearest atoms are in Å from the defect's middle, with z along the normal. Moments are Hirshfeld's. A small v is a vacancy.", "notes": ["At the charge +2, r²SCAN+rVV10 didn't hold a further hole at the defect.", "At the charge +1, HSE06 didn't hold a further hole at the defect.", "At the charge -2, r²SCAN+rVV10 didn't hold a further electron at the defect."], "host_values": {"lattice_constants_Å": {"HSE06": [3.798, 4.605], "r²SCAN+rVV10": [3.765, 4.633], "rev-vdW-DF2": [3.96, 4.285]}, "bonds_in_HSE06_Å": {"Ge–Se": [2.52, 2.57]}, "band_gap_eV": {"HSE06": 1.91, "screened hybrid": 2.65, "r²SCAN+rVV10": 1.61, "rev-vdW-DF2": 1.19, "r²SCAN+rVV10 with spin–orbit coupling": 1.57, "G₀W₀ from r²SCAN, on HSE06's structure": 2.65}, "valence_band_from_the_vacuum_eV": {"HSE06": -5.12, "screened hybrid": -5.51, "r²SCAN+rVV10": -4.99, "rev-vdW-DF2": -4.71, "r²SCAN+rVV10 with spin–orbit coupling": -4.97}, "static_screening_length_in_r²SCAN+rVV10_Å": 46.0, "carriers_trapped_by_the_perfect_sheet": {"about": "In the same cells and methods, the sheet with no defect was searched for a pair of holes or of electrons that traps itself, from joined atoms and broken bonds, and in HSE06 for a single carrier, from a few distortions. A positive depth means that they are lower trapped than in the band, and a negative one that the state is metastable. No barrier to trapping was calculated, and none of this was checked against a measurement.", "states": [{"carriers": "an electron", "structure_in_HSE06": "No bond is made or broken. The largest moment is 0.23 μB, on Ge.", "transition": "(0/-1)", "below_the_conduction_band_eV": {"HSE06": -0.34, "screened hybrid": 0.04}}, {"carriers": "two electrons", "structure_in_HSE06": "Of the host's atoms, these have drawn together: Ge–Ge from 3.94 to 2.61 Å, Ge–Se from 3.45 to 2.61 Å and Ge–Se from 3.45 to 2.74 Å. Of the host's atoms, these have drawn apart: Ge–Se from 2.57 to 3.12 Å, Ge–Se from 2.57 to 3.16 Å and Ge–Se from 2.57 to 3.47 Å. The sheet bends by 0.3 Å across the cell.", "transition": "(0/-2)", "below_the_conduction_band_eV": {"HSE06": -0.17, "screened hybrid": 0.22, "r²SCAN+rVV10": -0.33}}]}, "formation_energy_eV_per_formula_unit": {"HSE06": -0.36, "r²SCAN+rVV10": -0.17, "rev-vdW-DF2": -0.29}}, "formation_energy_when_neutral_eV": {"caution": "Some of these results are doubtful; see the notes after them.", "from bcc Na and diamond-structure Ge": {"HSE06": -1.09, "r²SCAN+rVV10": -1.39, "rev-vdW-DF2": -1.3}, "on the two limits": "They are lower bounds, since a guest's own compounds with the host's elements may form first, which can raise them by several eV.", "Ge-rich, with Na from bcc Na": {"HSE06": -1.09, "r²SCAN+rVV10": -1.39, "rev-vdW-DF2": -1.3}, "Se-rich, with Na from bcc Na": {"HSE06": -1.45, "r²SCAN+rVV10": -1.56, "rev-vdW-DF2": -1.59}, "notes_on_the_results": {"caution": ["A carrier spreads over the cell, so this value depends on the cell's size. In r²SCAN+rVV10 it moves by +0.17 eV from Γ to the zone's boundary."]}}, "charge_with_the_Fermi_level_at_mid_gap": {"HSE06": "-1", "screened hybrid": "-1", "r²SCAN+rVV10": "-1", "rev-vdW-DF2": "-1"}, "charges_stable_within_the_gap": {"HSE06": [0, -1], "screened hybrid": [0, -1]}, "charge_transition_levels": [{"transition": "(0/-1)", "caution": "Some of these results are doubtful; see the notes after them.", "from_the_vacuum_eV": {"HSE06": -4.65, "screened hybrid": -4.72, "r²SCAN+rVV10": -4.55, "rev-vdW-DF2": -4.37, "r²SCAN+rVV10 with spin–orbit coupling": -4.55}, "above_the_valence_band_eV": {"HSE06": 0.47, "screened hybrid": 0.8, "r²SCAN+rVV10": 0.43, "rev-vdW-DF2": 0.34, "r²SCAN+rVV10 with spin–orbit coupling": 0.42}, "below_the_conduction_band_eV": {"HSE06": 1.44, "screened hybrid": 1.86, "r²SCAN+rVV10": 1.17, "rev-vdW-DF2": 0.85, "r²SCAN+rVV10 with spin–orbit coupling": 1.15}, "notes_on_the_results": {"caution": ["A carrier spreads over the cell, so this is a shallow, band-like level whose depth is mostly set by the cell's size, above all in the screened hybrid. In r²SCAN+rVV10 it moves by -0.17 eV from Γ to the zone's boundary."]}}], "agreement_of_the_methods": "HSE06, r²SCAN+rVV10 and rev-vdW-DF2 agree on the sign of the formation energy from the elements, and span 0.30 eV, or 22% of the largest. HSE06, screened hybrid, r²SCAN+rVV10 and rev-vdW-DF2 agree on its charge at mid-gap. From the vacuum, the 4 functionals' (0/-1) levels span 0.35 eV, or 18% of HSE06's gap.", "states": [{"charge": 0, "method": "HSE06", "net_spin_μB": 1, "structure": "One Na lies 0.15 Å outwards and 0.25 Å sideways from a site of Ge, with 5 Se at 2.91 (×3) and 3.17 (×2) Å. The sheet bends by 0.2 Å across the cell.", "largest_moments_μB": ["Se 0.07"], "Bader_charges_e": ["Na +0.86"], "holes_spread_over_the_cell": 1, "one_electron_levels_in_the_gap_eV": {"HSE06": [], "r²SCAN+rVV10 with spin–orbit coupling": []}, "nearest_atoms": ["Na 0.00 0.00 1.61", "Se 0.00 0.26 -1.29", "Se -2.03 -2.09 1.60", "Se 2.03 -2.08 1.60", "Se -1.86 2.54 1.27", "Se 1.86 2.54 1.27", "Ge 1.90 -2.40 -0.84", "Ge -1.90 -2.40 -0.84", "Ge -1.88 1.92 -1.22", "Ge 1.88 1.92 -1.22", "Ge 3.86 -0.38 1.50", "Ge -3.86 -0.38 1.50"]}, {"charge": -1, "method": "HSE06", "net_spin_μB": 0, "structure": "One Na lies 0.07 Å outwards and 0.25 Å sideways from a site of Ge, with 5 Se at 2.86, 2.90 (×2) and 3.17 (×2) Å. The sheet bends by 0.1 Å across the cell.", "Bader_charges_e": ["Na +0.85"], "one_electron_levels_in_the_gap_eV": {"HSE06": [], "r²SCAN+rVV10 with spin–orbit coupling": []}, "charge_correction_eV": 0.57, "nearest_atoms": ["Na 0.00 0.00 1.31", "Se 2.02 -2.08 1.34", "Se -2.02 -2.08 1.34", "Se 0.00 0.32 -1.53", "Se -1.86 2.54 1.01", "Se 1.87 2.54 1.01", "Ge -1.91 -2.48 -1.10", "Ge 1.91 -2.48 -1.10", "Ge 3.84 -0.38 1.29", "Ge -3.84 -0.38 1.29", "Ge -1.89 1.95 -1.50", "Ge 1.90 1.95 -1.50"]}], "run_times": ["r²SCAN+rVV10 single point in our DFT code (48 atoms): 20 s on 4 vCPUs (AMD EPYC).", "r²SCAN+rVV10 rough relaxations of the search, up to eight in turn, in our DFT code, 15 runs (48 atoms): 100 to 4,344 s each on 4 vCPUs (AMD EPYC 9755).", "relaxations with a learned potential, and not DFT (48 atoms): 2 s on one shared H100.", "r²SCAN+rVV10 single point in our DFT code, 4 runs (100 atoms): 39 to 196 s each on 16 vCPUs (AMD EPYC, AMD EPYC 9755).", "r²SCAN+rVV10 relaxation in our DFT code, 5 runs (100 atoms): 194 to 340 s each on 16 vCPUs (AMD EPYC 9755).", "HSE06 single point in our DFT code (100 atoms): 10 s on one H200.", "HSE06 relaxation in our DFT code, 5 runs (100 atoms): 13 to 23 s each on one H100.", "HSE06 search for a lower electronic state in our DFT code, 2 runs (100 atoms): 39 to 48 s each on one H100.", "r²SCAN+rVV10 search for a lower electronic state in our DFT code, 2 runs (100 atoms): 310 to 462 s each on 16 vCPUs (AMD EPYC 9755).", "screened hybrid single point in our DFT code (100 atoms): 30 s on one H200.", "screened hybrid single point with a search for a lower electronic state in our DFT code, 2 runs (100 atoms): 45 to 96 s each on one H100.", "rev-vdW-DF2 single point in our DFT code (100 atoms): 35 s on 16 vCPUs (AMD EPYC).", "rev-vdW-DF2 relaxation with a search for a lower electronic state in our DFT code, 2 runs (100 atoms): 159 to 329 s each on 16 vCPUs (AMD EPYC 9755).", "r²SCAN+rVV10 spin–orbit single point in our DFT code (100 atoms): 13 s on one H200.", "r²SCAN+rVV10 spin–orbit single point with a search for a lower electronic state in our DFT code, 2 runs (100 atoms): 14 to 37 s each on one H100."]}